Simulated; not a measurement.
{"formula": "Ba5SrS6", "space_group": "C2/m", "property": "electric field gradients and quadrupole couplings", "method": {"name": "r²SCAN+rVV10", "program": "dft", "known_error": "In our tests on 74 crystals, 83 quadrupole couplings of various elements lay typically 10% from the measured ones, and within 25% four times in five, though small ones can be far off."}, "notes": ["The gradients are for atoms at rest. Vzz is the tensor's principal value of largest size. A coupling is the size of eQVzz/h, for the isotope's tabulated quadrupole moment Q (Stone, IAEA, INDC(NDS)-0833, 2021). A site's number counts its element's sites in the structure's order.", "The remaining notes are on the crystal's structure and ground state.", "The gap in r²SCAN+rVV10 is typically 20 to 30% too narrow, by our tests."], "caution": "Some of these results are doubtful; see the notes after them.", "structure": {"cell": {"a": 7.757, "b": 13.432, "c": 7.753, "beta": 109.51}, "sites": [["Ba", "2a", 0, 0, 0], ["Ba", "4g", 0, 0.3328, 0], ["Ba", "4h", 0, 0.1666, 0.5], ["Sr", "2d", 0, 0.5, 0.5], ["S", "4i", 0.2572, 0, 0.7452], ["S", "8j", 0.2439, 0.3378, 0.7451]], "relaxed_in": "r²SCAN+rVV10", "starting_structure": "a calculated one from the Alexandria database"}, "values": {"sites": {"Ba1": {"Vzz_1e21_V_per_m2": 3.66, "asymmetry": 0.92, "isotope": "137Ba", "quadrupole_coupling_size_MHz": 20.9, "highest_NQR_line_MHz": 11.8}, "Ba2": {"Vzz_1e21_V_per_m2": -2.12, "asymmetry": 0.32, "isotope": "137Ba", "quadrupole_coupling_size_MHz": 12.1, "highest_NQR_line_MHz": 6.16}, "Ba3": {"Vzz_1e21_V_per_m2": 1.52, "asymmetry": 0.05, "isotope": "137Ba", "quadrupole_coupling_size_MHz": 8.68, "highest_NQR_line_MHz": 4.34}, "Sr": {"Vzz_1e21_V_per_m2": -0.149, "asymmetry": 0.02, "isotope": "87Sr", "quadrupole_coupling_size_MHz": 1.1, "highest_NQR_line_MHz": 0.183}, "S1": {"Vzz_1e21_V_per_m2": 1.09, "asymmetry": 0.36, "Vzz_axis": "along its bonds to Ba and Sr", "isotope": "33S", "quadrupole_coupling_size_MHz": 1.83, "highest_NQR_line_MHz": 0.934}, "S2": {"Vzz_1e21_V_per_m2": 1.08, "asymmetry": 0.18, "Vzz_axis": "along its bonds to Ba and Sr", "isotope": "33S", "quadrupole_coupling_size_MHz": 1.82, "highest_NQR_line_MHz": 0.914}}}, "ground_state": {"method": "r²SCAN+rVV10", "program": "dft", "energy_above_hull_meV_per_atom": 10, "magnetic_order": "none"}, "notes_on_the_results": {"notes": ["By Löwdin's projections, S1's p orbital along the axis of Vzz holds 1.62 electrons, and the two across it 1.61 each on average; S2's p orbital along the axis of Vzz holds 1.62 electrons, and the two across it 1.62 each on average. These counts move charge from anions to cations, so they compare only between sites with like neighbours, and to about 0.03 electron. In our tests an imbalance of under 0.2 electron followed the gradient poorly.", "Where the asymmetry is near 1, Vzz's sign and axis say little."]}, "run_times": {"this_property": ["r²SCAN+rVV10 single point with electric field gradients (12 atoms, 5×5×5 k-mesh): 9 s on 16 vCPUs (AMD EPYC).", "r²SCAN+rVV10 single point (12 atoms, 5×5×5 k-mesh): 11 s on 16 vCPUs (AMD EPYC).", "Together these used 5.3 vCPU-minutes."]}}